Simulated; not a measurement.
{"formula": "DyFeSi", "space_group": "P4/nmm", "property": "magnetic moments under pressure", "method": {"name": "r²SCAN, from cells of slightly less and more volume with the shape and atoms relaxed, at 0 K", "program": "our DFT code", "known_error": "In our tests of r²SCAN on three strongly magnetic metals, the net moment's fall with pressure was within 12% of the measured one in two of them, but three times too small in YFe₂, and in 29 crystals whose d ln m/d ln V was 1 or more, another meta-GGA found no magnetic order in half, and typically differed by a factor of two in the rest; none of those tests used our PAW files with 4f in the core."}, "notes": ["Those differ slightly, which adds to the error of any difference between the runs, and can by itself fail a check.", "The remaining notes are on the crystal's structure and ground state.", "Dy is calculated as trivalent, with its 4f electrons held in the core, so their moment and levels are left out. Its PAW file is pslibrary's, regenerated with an added f projector that was set by agreement with VASP.", "r²SCAN puts the magnetic metals Cr, Fe and Co too low in energy beside many of their compounds, so one that has been made can seem unstable, most of all where that element is among its competing phases.", "r²SCAN can give a metal moments that are too large, or that the real one lacks, and can choose the wrong order."], "caution": "The crystal's structure or ground state is in some doubt; see the notes after the results.", "values": {"log_moment_slope_with_log_volume": 0.95, "hydrostatic_bulk_modulus_GPa": 94.9}, "structure": {"origin_choice": 2, "cell": {"a": 4.058, "c": 6.561}, "sites": [["Dy", "2c", 0.25, 0.25, 0.3233], ["Fe", "2a", 0.75, 0.25, 0], ["Si", "2c", 0.25, 0.25, 0.8019]], "relaxed_in": "r²SCAN", "starting_structure": "a calculated one from the Materials Project"}, "ground_state": {"method": "r²SCAN", "program": "our DFT code", "energy_above_hull_meV_per_atom": 49, "magnetic_order_without_4f_moments": "antiferromagnetic"}, "notes_on_the_results": {"notes": ["With 2% less and more volume (steps of 0.02 in ln V), and the shape and atoms relaxed, in the same magnetic order, the pressure changes by +1.98 and −1.82 GPa, which is a bulk modulus of 94.9 GPa. Each 1% of volume changes a by 0.32% and c by 0.36%.", "The integral of the spin density's size, which is 0.95 μB per atom, changes by −2.02% when squeezed and by +1.79% when stretched, so d ln m/d ln V is 0.95.", "The remaining notes are on the crystal's structure and ground state.", "Learned potentials relaxed some other structures of this formula and put them higher, and DFT didn't calculate them, so one may still be lower.", "In its magnetic order, a distortion strains the crystal by up to 0.7%, which is averaged out in the structure that is given."]}, "run_times": {"this_property": ["Our DFT code, r²SCAN relaxation in a fixed cell, 5 runs (12 atoms, 420 k-points, spin-polarised): from 34 s (1 step) to 68 s (4 steps) on 16 vCPUs (AMD EPYC), summing to 4.1 min.", "Our DFT code, r²SCAN relaxation in a fixed cell (12 atoms, 420 k-points, spin-polarised, 4 steps): 2.1 min on 16 vCPUs (AMD EPYC).", "Together these used 99 vCPU-minutes."]}}